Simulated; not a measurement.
{"series": "one dangling bond's passivants (at H101, a dangling bond on Si, backed by two Si and one O) in a stack of HfO₂/nitrided SiO₂ on Si(001), by the passivant", "what_changes": "the passivant", "about": "These values are gathered from the members' own records, and the series may have further members that aren't given here. A pair of members is compared in the methods that have both. The methods disagree on it if two put it in opposite orders, each by more than any stated margin, and it's otherwise too close to tell if one is within that margin. Signs are counted likewise. A percentage is null where the mean size is within the margin. Agreement between methods doesn't show that they're right.", "quantities": [{"quantity": "the binding energy against the free atoms or radicals, in eV, with the Fermi level at mid-gap in Si", "methods_and_checks": ["Plane-wave PAW DFT, with waves that fade out about a cutoff of 510 eV and end at 561, the one k-point (¼, ¼, ¼) and 0.01 eV of Gaussian smearing. The meta-GGA r²SCAN and the screened hybrid HSE06 each relaxed all the atoms, at a fixed lattice. The learned potential PET-MAD proposed the forms. Each defect is in its lowest held charge, and a group such as OH is whole unless a note says otherwise. A layer's band edges are calculated apart, in the same functional on a k-mesh, and lined up by the potential at its inner atoms. They are the bulk material's, and lack a thin layer's confinement, though a monolayer's are those of the lone sheet. A crystal's have r²SCAN's shift from spin–orbit coupling, which nothing else has, and a glass's lie in the tails of its bands. Against 10 measured activation energies of H₂'s reaction with dangling bonds and of the H's loss, with zero-point terms, HSE06 was 0.35 eV off on average (16% of their size). That missed our marks, but beat predicting no change between like cases. The others' mean misses were: HISS 0.36 eV (17%), r²SCAN 0.39 eV (18%). At the Si and Ge of a channel, its barriers counted from H₂ in the gas were on average 0.33 eV too low (21%), and its energies to free an H atom 0.48 eV too high (18%). Some of the measured barriers count from H₂ dissolved in the oxide, which could move that first error by 0.1 eV (6%) either way. Those are all in Si, SiGe, SiC or SiO₂, and no other material's, passivant's or step's energy was checked. r²SCAN's anharmonic X–H stretches were on average 2.6% from 12 measured ones, some of them on free surfaces. That failed our check, as it did no better between like cases than predicting no change. Against 10 measured levels of dangling bonds at Si and SiC under SiO₂, HSE06 was 0.58 eV off on average (28% of the gap). That failed our check, as it did no better between like cases than predicting no change. On Si its +1/0 levels were on average 0.31 eV too low (28%), and its 0/−1 levels 0.13 eV too high (12%). On SiC those of a C adatom over a second-layer C, which may not be the measured centre, were 2.01 eV too high (62%). Against 46 measured levels of main-group defects in bulk crystals, placed in the middle of such stacks' channels, HSE06 gave a value for 43, and was 0.13 eV off on average (7% of the gap). That missed our marks, but beat predicting no change between like cases. Against 24 measured levels of transition metals placed likewise, HSE06 was 0.18 eV off on average (13% of the gap). That passed our check. Against 9 measured levels in insulators, which are less surely assigned, HSE06 gave a value for 7, and was 0.54 eV off on average (8% of the insulator's calculated gap), mostly too low. That missed our marks, but beat predicting no change between like cases. Against 36 measured valence offsets at insulators, HSE06 was 0.73 eV off on average (36% of their size), mostly too low. That missed our marks, but beat predicting no change between like cases. HSE06's isotropic hyperfine couplings were a median of 22% from 9 measured ones. That missed our marks, but beat predicting no change between like cases."], "members": [{"member": "F", "note": "The stack was built round an H atom at this site, so a larger passivant may have less room than one that was there as the insulator grew.", "HSE06": 6.11, "HISS": 6.24, "r²SCAN": 6.25}, {"member": "H", "HSE06": 3.63, "HISS": 3.7, "r²SCAN": 3.65}], "agreement": {"margin": 0.05, "all methods": {"on_each_member's_sign": {"agree": 2, "disagree": 0}, "on_each_pair's_order": {"agree": 1, "disagree": 0}}, "HISS against HSE06": {"on_each_member's_sign": {"agree": 2, "disagree": 0}, "on_each_pair's_order": {"agree": 1, "disagree": 0}, "mean_difference": 0.1, "mean_absolute_difference_as_percent_of_the_mean_size": 2.1, "mean_absolute_difference_in_changes_between_members_as_percent_of_their_mean_size": 2.4}, "r²SCAN against HSE06": {"on_each_member's_sign": {"agree": 2, "disagree": 0}, "on_each_pair's_order": {"agree": 1, "disagree": 0}, "mean_difference": 0.08, "mean_absolute_difference_as_percent_of_the_mean_size": 1.6, "mean_absolute_difference_in_changes_between_members_as_percent_of_their_mean_size": 4.8}}}, {"quantity": "the energy that passivation takes up, in eV, with atoms exchanged with their elements and the Fermi level at mid-gap in Si", "methods_and_checks": ["Plane-wave PAW DFT, with waves that fade out about a cutoff of 510 eV and end at 561, the one k-point (¼, ¼, ¼) and 0.01 eV of Gaussian smearing. The meta-GGA r²SCAN and the screened hybrid HSE06 each relaxed all the atoms, at a fixed lattice. The learned potential PET-MAD proposed the forms. Each defect is in its lowest held charge, and a group such as OH is whole unless a note says otherwise. A layer's band edges are calculated apart, in the same functional on a k-mesh, and lined up by the potential at its inner atoms. They are the bulk material's, and lack a thin layer's confinement, though a monolayer's are those of the lone sheet. A crystal's have r²SCAN's shift from spin–orbit coupling, which nothing else has, and a glass's lie in the tails of its bands. Against 10 measured activation energies of H₂'s reaction with dangling bonds and of the H's loss, with zero-point terms, HSE06 was 0.35 eV off on average (16% of their size). That missed our marks, but beat predicting no change between like cases. The others' mean misses were: HISS 0.36 eV (17%), r²SCAN 0.39 eV (18%). At the Si and Ge of a channel, its barriers counted from H₂ in the gas were on average 0.33 eV too low (21%), and its energies to free an H atom 0.48 eV too high (18%). Some of the measured barriers count from H₂ dissolved in the oxide, which could move that first error by 0.1 eV (6%) either way. Those are all in Si, SiGe, SiC or SiO₂, and no other material's, passivant's or step's energy was checked. r²SCAN's anharmonic X–H stretches were on average 2.6% from 12 measured ones, some of them on free surfaces. That failed our check, as it did no better between like cases than predicting no change. Against 10 measured levels of dangling bonds at Si and SiC under SiO₂, HSE06 was 0.58 eV off on average (28% of the gap). That failed our check, as it did no better between like cases than predicting no change. On Si its +1/0 levels were on average 0.31 eV too low (28%), and its 0/−1 levels 0.13 eV too high (12%). On SiC those of a C adatom over a second-layer C, which may not be the measured centre, were 2.01 eV too high (62%). Against 46 measured levels of main-group defects in bulk crystals, placed in the middle of such stacks' channels, HSE06 gave a value for 43, and was 0.13 eV off on average (7% of the gap). That missed our marks, but beat predicting no change between like cases. Against 24 measured levels of transition metals placed likewise, HSE06 was 0.18 eV off on average (13% of the gap). That passed our check. Against 9 measured levels in insulators, which are less surely assigned, HSE06 gave a value for 7, and was 0.54 eV off on average (8% of the insulator's calculated gap), mostly too low. That missed our marks, but beat predicting no change between like cases. Against 36 measured valence offsets at insulators, HSE06 was 0.73 eV off on average (36% of their size), mostly too low. That missed our marks, but beat predicting no change between like cases. HSE06's isotropic hyperfine couplings were a median of 22% from 9 measured ones. That missed our marks, but beat predicting no change between like cases."], "members": [{"member": "F", "note": "The stack was built round an H atom at this site, so a larger passivant may have less room than one that was there as the insulator grew.", "HSE06": -5.33, "HISS": -5.59, "r²SCAN": -5.4}, {"member": "H", "HSE06": -1.36, "HISS": -1.44, "r²SCAN": -1.31}], "agreement": {"margin": 0.05, "all methods": {"on_each_member's_sign": {"agree": 2, "disagree": 0}, "on_each_pair's_order": {"agree": 1, "disagree": 0}}, "HISS against HSE06": {"on_each_member's_sign": {"agree": 2, "disagree": 0}, "on_each_pair's_order": {"agree": 1, "disagree": 0}, "mean_difference": -0.17, "mean_absolute_difference_as_percent_of_the_mean_size": 5.1, "mean_absolute_difference_in_changes_between_members_as_percent_of_their_mean_size": 4.5}, "r²SCAN against HSE06": {"on_each_member's_sign": {"agree": 2, "disagree": 0}, "on_each_pair's_order": {"agree": 1, "disagree": 0}, "mean_difference": -0.01, "mean_absolute_difference_as_percent_of_the_mean_size": 1.8, "mean_absolute_difference_in_changes_between_members_as_percent_of_their_mean_size": 3.0}}}]}